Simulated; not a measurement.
{"formula": "Hf2Ni2AlSb", "space_group": "I-42d", "property": "spin–orbit splittings at the band edges", "method": {"name": "r²SCAN with spin–orbit coupling", "program": "dft", "known_error": "In our tests on 11 semiconductors with no atom heavier than tellurium, r²SCAN's split-off energies were typically 5% under the measured ones (in Carrier and Wei, arXiv:cond-mat/0403409), while its gaps are usually too narrow, and its spin splittings have had only one test against measurement (Sakano et al., arXiv:1205.3005)."}, "notes": ["The bands, and so the gap, were made self-consistent with spin–orbit coupling, with no atom moved.", "The remaining notes are on the crystal's structure and ground state.", "In an intermetallic compound, boride, carbide or silicide of a transition metal, the gap in r²SCAN can be too wide as well as too narrow."], "structure": {"cell": {"a": 5.984, "c": 11.969}, "sites": [["Hf", "8c", 0, 0, 0.2436], ["Ni", "8d", 0.2467, 0.25, 0.125], ["Al", "4a", 0, 0, 0], ["Sb", "4b", 0, 0, 0.5]], "relaxed_in": "r²SCAN", "starting_structure": "a calculated one from the Open Quantum Materials Database"}, "values": {"r²SCAN_gap_without_the_coupling_eV": 0.64, "r²SCAN_gap_with_the_coupling_eV": 0.59, "valence_top_at": "Γ", "conduction_bottom_at": "Γ", "valence_spin_splitting_meV": 0, "valence_spin_splitting_coefficient_α_eV_Å": "under 0.05", "conduction_spin_splitting_meV": 0, "conduction_spin_splitting_coefficient_α_eV_Å": 0.07}, "ground_state": {"method": "r²SCAN", "program": "dft", "energy_above_hull_meV_per_atom": 0, "magnetic_order": "none"}, "notes_on_the_results": {"notes": ["Without the coupling, neither edge is a threefold level that lies clear of the other bands, so no split-off energy is given.", "Spins at the valence edge: the band's two branches lie within 1 meV of each other. Near Γ they have no splitting that is linear in k, or one with a coefficient under 0.05 eV Å. The fit gives about 0.025, which is too small to be resolved here.", "Spins at the conduction edge: the band's two branches lie within 1 meV of each other. Near Γ they part by 2αk, with a linear coefficient α of 0.07 eV Å across [0 0 1] and next to nothing along it. The spins turn the opposite way to k as k goes round the point, in Dresselhaus's pattern. Their component along any one axis makes up at most 50% of their squared length, with each direction of k weighted by its splitting squared. Rashba's pattern makes up 0% of the spins' squared length, with the same weights."]}, "run_times": {"this_property": ["r²SCAN+SOC single point with band energies (12 atoms, 75 k-points, with a search for the band edges over many further k-points): 48 s on 16 vCPUs (AMD EPYC)."]}}